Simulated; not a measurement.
{"reaction": "SiF(NMe2)3 → SiF(NMe2)2 + NMe2", "what": "Loss of NMe2 from tris(dimethylamino)fluorosilane as a radical, in the gas", "ligands": {"NMe2": "dimethylamido"}, "about": "Each species is calculated as one uncharged molecule in vacuum, in its lowest form found, whatever its form in a real solid, liquid or vapour. Molecules are chosen to fill series, and some have never been made.", "series": ["Loss of NMe2 from MF(NMe2)3 as a radical, in the gas", "Loss of X from SiFX3 as a radical, in the gas", "Loss of NMe2 from Si(NMe2)3Z as a radical, in the gas", "Loss of NMe2 from Si(NMe2)ₙF₄₋ₙ as a radical, in the gas"], "method": {"program": "The DFT code, in Gaussian basis sets, with all electrons and scalar relativity (X2C).", "structures": "Shapes, conformers and spins were searched with the learned potential OrbMol-v2. The lowest few of each spin were then relaxed in PBE0-D3(BJ), which also gave the harmonic vibrations. That used x2c-TZVPPall on C and H, and the energies' basis on other atoms.", "energies": "Single points on those structures, each with a search for lower electronic states, in x2c-TZVPPall (quadruple zeta from K on) with added diffuse functions, and with no counterpoise correction. Open shells are unrestricted, and so is a singlet where that lowers it. Each species has the spin that is lowest in ωB97M-V, which is the main method. ωB97M(2) is a double hybrid.", "CCSD(T)": "On restricted Hartree–Fock orbitals, in x2c-TZVPPall, plus MP2's change on going to x2c-QZVPPall with added diffuse functions. Hf to Hg instead have cc-pwCVTZ-PP and cc-pwCVQZ-PP, with core potentials. The valence is correlated, with any shells just under it, and the rest is frozen. It isn't extrapolated to a complete basis.", "thermal_terms": "An ideal gas at 1 bar, of rigid rotors with PBE0-D3(BJ)'s unscaled harmonic vibrations. The entropy of modes under about 100 cm⁻¹ is damped by Grimme's formula. Only one conformer counts, so entropies and free energies of floppy molecules are rough. All the methods share these terms, and the spin–orbit shift.", "charges_and_bond_orders": "Intrinsic charges and spin populations come from the DFT code's own form of intrinsic atomic orbitals, and bond orders are Wiberg–Mayer indices in similar orbitals.", "spin_orbit_coupling": "Only degenerate radicals' first-order lowering is counted, from their PBE0 orbitals, or for a free atom from the DFT code's built-in PBE atom."}, "check_against_measurements": "This reaction counts as unchecked, as the check had too few cases like it. On 36 measured main-group bond enthalpies (nearly all to H, halogens or alkyls, and none of them to Ga or In), ωB97M-V is off by a mean of 10 kJ/mol (3.1%), and passes the marks that were set beforehand.", "check_of_the_search": "Of 139 random reactions that were searched again, with 2.5 times the effort and other random starts, 0 of 263 species and 2 of 32 saddles came out over 4 kJ/mol lower. The largest fall in a barrier was 41 kJ/mol (13%). The reaction enthalpies moved by a mean of 0.1 kJ/mol (0.04%). That leaves out 1 whose repeat hadn't ended.", "products_less_reactants": {"enthalpy_at_298_K_kJ_per_mol": {"ωB97M-V": 430.6, "PBE0-D3(BJ)": 400.1, "r²SCAN-D4": 384.6, "ωB97M(2)": 428.7, "CCSD(T)": 426.7}, "agreement": "The 5 values agree on its sign. They span 46 kJ/mol, or 11% of ωB97M-V's.", "its_parts_kJ_per_mol": {"ωB97M-V electronic energy": 444.5, "spin–orbit shift": 0.0, "PBE0-D3(BJ) zero-point energy": -15.9, "heating to 298 K": 2.0}, "PBE0-D3(BJ)_entropy_at_298_K_J_per_mol_K": 201, "ωB97M-V_Gibbs_energy_at_1_bar_kJ_per_mol": {"298 K": 371, "500 K": 329, "700 K": 288}, "D3(BJ)_dispersion's_part_of_PBE0's_value_kJ_per_mol": 19.4}, "the_broken_bond_in_PBE0-D3(BJ)": {"ligand": "NMe2", "distances_Å": {"Si–N": 1.701}, "bond_order": 0.84, "relaxed_force_constant_N_per_m": 456, "ligand's_intrinsic_charge_e": -0.36, "ligand's_Bader_charge_e": -0.78, "electronic_energy_to_part_the_unrelaxed_fragments_kJ_per_mol": 423, "their_relaxation_afterwards_kJ_per_mol": {"the rest": -8, "the ligand": -2}}, "ceilings_on_the_rate": {"method": "A rough ceiling, as no path was searched: the equilibrium constant, times the rate at which the two products would rejoin if every collision of hard spheres 5 Å across did so, and at most kT/h. A barrier to rejoining, a change of spin or the need to line up makes the real rate lower, perhaps by powers of ten. It's the forward rate alone, in the high-pressure limit, so a small molecule at a reactor's pressure can be far slower, and a surface far faster. The rates aren't checked against measurements, and an error of 10 kJ/mol changes one 8-fold at 300 °C. The methods share their entropies, whose error can be tenfold too, and isn't in the spread.", "200 °C": {"log10_of_the_rate_per_s": {"ωB97M-V": -27.1, "PBE0-D3(BJ)": -23.7, "r²SCAN-D4": -22.0, "ωB97M(2)": -26.9, "CCSD(T)": -26.7}, "spread_across_methods_in_powers_of_ten": 5.1, "in_ωB97M-V": {"set_by": "the products' parting", "ΔH_kJ_per_mol": 430, "log10_of_the_prefactor_of_exp(−ΔH/RT)_per_s": 20.3}}, "300 °C": {"log10_of_the_rate_per_s": {"ωB97M-V": -18.8, "PBE0-D3(BJ)": -16.0, "r²SCAN-D4": -14.6, "ωB97M(2)": -18.6, "CCSD(T)": -18.5}, "spread_across_methods_in_powers_of_ten": 4.2, "in_ωB97M-V": {"set_by": "the products' parting", "ΔH_kJ_per_mol": 429, "log10_of_the_prefactor_of_exp(−ΔH/RT)_per_s": 20.3}}, "400 °C": {"log10_of_the_rate_per_s": {"ωB97M-V": -13.0, "PBE0-D3(BJ)": -10.6, "r²SCAN-D4": -9.4, "ωB97M(2)": -12.8, "CCSD(T)": -12.7}, "spread_across_methods_in_powers_of_ten": 3.6, "in_ωB97M-V": {"set_by": "the products' parting", "ΔH_kJ_per_mol": 428, "log10_of_the_prefactor_of_exp(−ΔH/RT)_per_s": 20.2}}}, "species": [{"species": "SiF(NMe2)3", "name": "tris(dimethylamino)fluorosilane", "formula": "C6H18FN3Si", "spin": "singlet", "starts_relaxed": {"by the learned potential": 32, "by DFT, until clearly higher": 3}, "in_PBE0-D3(BJ)": {"bonds_to_the_centre": [{"ligand": "F", "count": 1, "distances_Å": {"Si–F": 1.608}, "bond_order": 0.62, "relaxed_force_constant_N_per_m": 464, "ligand's_intrinsic_charge_e": -0.57}, {"ligand": "NMe2", "count": 3, "distances_Å": {"Si–N": 1.701}, "bond_order": 0.84, "relaxed_force_constant_N_per_m": 456, "ligand's_intrinsic_charge_e": -0.36}], "angles_degrees": {"F–Si–N": [107], "N–Si–N": [112]}, "centre's_charge_e": {"intrinsic": 1.64, "Bader": 3.2}, "dipole_moment_D": 1.85, "highest_filled_level_eV": -6.4, "orbital_gap_eV": 6.12, "zero_point_energy_kJ_per_mol": 661.3, "entropy_at_298_K_J_per_mol_K": 517, "strongest_harmonic_infrared_bands_[cm⁻¹,km/mol]": [[1033, 424], [1248, 227], [1346, 210], [2982, 480], [3021, 271]], "atoms_Å": "Si 0.000 0.000 0.000; F 1.082 1.160 0.265; C 1.233 -1.509 1.934; N 0.664 -1.442 0.611; C 0.563 -2.716 -0.049; H 1.301 -0.512 2.372; H 2.245 -1.931 1.908; H 0.631 -2.134 2.608; H -0.075 -3.417 0.508; H 0.140 -2.594 -1.046; H 1.549 -3.187 -0.154; C 0.868 -0.129 -2.601; N -0.241 -0.073 -1.682; C -1.526 -0.254 -2.303; H 0.779 0.643 -3.375; H 1.810 0.035 -2.076; H 0.930 -1.102 -3.110; H -1.710 0.514 -3.065; H -2.319 -0.186 -1.558; H -1.608 -1.232 -2.798; C -1.977 1.771 0.700; N -1.417 0.449 0.828; C -2.244 -0.470 1.561; H -1.296 2.425 0.154; H -2.155 2.222 1.684; H -2.937 1.759 0.164; H -1.758 -1.443 1.633; H -3.223 -0.615 1.081; H -2.432 -0.108 2.580"}}, {"species": "SiF(NMe2)2", "name": "bis(dimethylamido)fluorosilicon", "formula": "C4H12FN2Si", "spin": "doublet", "⟨S²⟩_in_ωB97M-V": 0.752, "starts_relaxed": {"by the learned potential": 32, "by DFT, until clearly higher": 1}, "in_PBE0-D3(BJ)": {"bonds_to_the_centre": [{"ligand": "F", "count": 1, "distances_Å": {"Si–F": 1.617}, "bond_order": 0.65, "relaxed_force_constant_N_per_m": 446, "ligand's_intrinsic_charge_e": -0.57}, {"ligand": "NMe2", "count": 2, "distances_Å": {"Si–N": 1.706}, "bond_order": 0.93, "relaxed_force_constant_N_per_m": 438, "ligand's_intrinsic_charge_e": -0.34}], "angles_degrees": {"F–Si–N": [104, 114], "N–Si–N": [108]}, "centre's_charge_e": {"intrinsic": 1.21, "Bader": 2.38}, "centre's_intrinsic_spin_population": 0.74, "dipole_moment_D": 2.16, "highest_filled_level_eV": -5.42, "orbital_gap_eV": 3.69, "zero_point_energy_kJ_per_mol": 442.7, "entropy_at_298_K_J_per_mol_K": 438, "strongest_harmonic_infrared_bands_[cm⁻¹,km/mol]": [[838, 128], [1023, 290], [1329, 104], [2997, 352], [3038, 157]], "atoms_Å": "Si 0.000 0.000 0.000; F -1.333 -0.724 -0.560; C 0.057 2.519 -1.176; N 0.633 1.201 -1.033; C 1.673 0.915 -1.992; H 0.820 3.296 -1.049; H -0.718 2.677 -0.426; H -0.395 2.654 -2.167; H 2.075 -0.086 -1.827; H 2.499 1.630 -1.901; H 1.299 0.965 -3.023; C -1.634 0.272 2.237; N -0.521 0.751 1.451; C 0.354 1.641 2.175; H -2.258 -0.397 1.649; H -2.254 1.115 2.566; H -1.299 -0.263 3.135; H -0.188 2.544 2.482; H 1.191 1.947 1.547; H 0.757 1.172 3.081"}}, {"species": "NMe2", "name": "dimethylaminyl radical", "formula": "C2H6N", "smiles": "C[N]C", "spin": "doublet", "⟨S²⟩_in_ωB97M-V": 0.754}], "run_times": ["search over shapes, conformers and spins, with the learned potential OrbMol-v2, 3 runs (9 to 29 atoms): 11 to 125 s each on 4 vCPUs (AMD EPYC).", "PBE0-D3(BJ) relaxations and vibrations, in the DFT code (29 atoms): 98 s on 16 vCPUs (AMD EPYC).", "single points in four functionals, with PBE0's charges and bond orders, in the DFT code (29 atoms): 71 s on 16 vCPUs (AMD EPYC).", "PBE0-D3(BJ) relaxations and vibrations, in the DFT code (20 atoms): 126 s on 8 vCPUs (AMD EPYC).", "single points in four functionals, with PBE0's charges and bond orders, in the DFT code (20 atoms): 93 s on 8 vCPUs (AMD EPYC).", "PBE0-D3(BJ) relaxations and vibrations, in the DFT code (9 atoms): 16 s on 4 vCPUs (AMD EPYC).", "single points in four functionals, with PBE0's charges and bond orders, in the DFT code (9 atoms): 31 s on 4 vCPUs (AMD EPYC).", "CCSD(T) in a triple-zeta basis, and MP2 in a quadruple-zeta one, in the DFT code (29 atoms): 42 s on one H100.", "CCSD(T) in a triple-zeta basis, and MP2 in a quadruple-zeta one, in the DFT code, in which at least one calculation stopped for want of memory (20 atoms): 167 s on 16 vCPUs (AMD EPYC).", "CCSD(T) in a triple-zeta basis, and MP2 in a quadruple-zeta one, in the DFT code (20 atoms): 921 s on 32 vCPUs (AMD EPYC).", "CCSD(T) in a triple-zeta basis, and MP2 in a quadruple-zeta one, in the DFT code (9 atoms): 28 s on 8 vCPUs (AMD EPYC).", "PBE0-D3(BJ) single points of the two unrelaxed fragments, in the DFT code (20 atoms): 8 s on 8 vCPUs (AMD EPYC)."]}